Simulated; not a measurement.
{"formula": "Zr6Ru5Al7", "space_group": "P6_3/mcm", "property": "Mössbauer parameters", "of": {"nucleus": "99Ru"}, "method": {"name": "r²SCAN", "program": "dft", "known_error": "In our tests its isomer shifts missed 11 measured ones by 0.06 mm/s on average, of a range of 1.9."}, "notes": ["The parameters are for atoms at rest. Velocities are for the γ ray of 89.4 keV. The coupling is eQVzz, for the excited level's tabulated quadrupole moment Q of +231 mb (Stone, IAEA, INDC(NDS)-0833, 2021). A site's number counts its element's sites in the structure's order.", "The isomer shift is against Ru metal, from the density at the nucleus by a straight line that is fitted to the measured shifts of 11 sites. Four of those are complex ions, which we calculated in salts of our own choice. We haven't compared this nucleus's calculated couplings with measured ones."], "caution": "Some of these results are doubtful; see the notes after them.", "structure": {"cell": {"a": 9.171, "c": 8.275}, "sites": [["Zr", "12k", 0.3245, 0, 0.0519], ["Ru", "4d", "1/3", "2/3", 0], ["Ru", "6g", 0.8263, 0, 0.25], ["Al", "2b", 0, 0, 0], ["Al", "12j", 0.1677, 0.6709, 0.25]], "relaxed_in": "r²SCAN", "starting_structure": "a guess, made by putting other elements into another crystal's structure, and relaxing or resizing it with learned potentials"}, "values": {"sites": {"Ru1": {"isomer_shift_mm_per_s": -0.16, "quadrupole_coupling_mm_per_s": 0.02}, "Ru2": {"isomer_shift_mm_per_s": -0.04, "quadrupole_coupling_mm_per_s": 0.31, "Vzz_1e21_V_per_m2": 4.01, "asymmetry": 0.45, "Vzz_axis": "along c"}}, "mean_isomer_shift_mm_per_s": -0.09}, "ground_state": {"method": "r²SCAN", "program": "dft", "energy_above_hull_meV_per_atom": 0, "magnetic_order": "none"}, "notes_on_the_results": {"notes": ["At Ru1, a coarser mesh of k-points changes the quadrupole coupling by 0.01 mm/s.", "So its gradient, in 10²¹ V/m², isn't given as a value: Vzz = +0.23 along c and η = 0.", "By Löwdin's projections, Ru1's d orbitals hold 7.51 electrons, and dxy + dx²−y² − (dxz + dyz)/2 − dz² is −0.13, with z along the axis of Vzz; Ru2's d orbitals hold 7.41 electrons, and dxy + dx²−y² − (dxz + dyz)/2 − dz² is −0.06, with z along the axis of Vzz. These counts move charge from anions to cations, so they compare only between sites with like neighbours, and to about 0.03 electron. A positive imbalance makes Vzz more positive, but uneven p orbitals, which aren't counted, often outweigh it."]}, "run_times": {"this_property": ["r²SCAN single point with electric field gradients, 2 runs (36 atoms): 17 s (5×5×5 k-mesh) and 37 s (252 k-points) on 16 vCPUs (Intel Xeon).", "r²SCAN single point (36 atoms, 6×6×6 k-mesh): 53 s on 16 vCPUs (Intel Xeon).", "Together these used 29 vCPU-minutes."]}}